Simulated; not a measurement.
{"formula": "C8H12O2", "space_group": "P-1", "property": "band gap", "method": {"name": "HSE06, without phonons or spin–orbit coupling, but for the values that name the coupling", "program": "dft", "known_error": "In our tests on crystals of molecules or rare-gas atoms, HSE06's gap was 2 to 4.6 eV narrower than our G₀W₀'s and 3.8 narrower than one measured band gap, though 0.3 above one edge of absorption."}, "notes": ["Coordinates of k are in the reciprocal axes of the conventional cell."], "structure": {"cell": {"a": 5.751, "b": 5.909, "c": 10.495, "alpha": 102.11, "beta": 90.21, "gamma": 94.5}, "sites": [["C", "2i", 0.0243, 0.4865, 0.3165], ["C", "2i", 0.0556, 0.6767, 0.2369], ["C", "2i", 0.179, 0.8783, 0.3371], ["C", "2i", 0.237, 0.5718, 0.1362], ["C", "2i", 0.285, 0.4958, 0.3522], ["C", "2i", 0.3391, 0.7539, 0.4156], ["C", "2i", 0.3571, 0.7556, 0.0756], ["C", "2i", 0.3942, 0.45, 0.2166], ["H", "2i", 0.0444, 0.6815, 0.7416], ["H", "2i", 0.05, 0.9713, 0.3992], ["H", "2i", 0.0855, 0.4638, 0.5989], ["H", "2i", 0.0999, 0.2785, 0.8086], ["H", "2i", 0.1438, 0.4456, 0.058], ["H", "2i", 0.2766, 1.0053, 0.2918], ["H", "2i", 0.2961, 0.7883, 0.519], ["H", "2i", 0.3042, 0.9661, 0.9645], ["H", "2i", 0.3342, 0.3778, 0.4129], ["H", "2i", 0.3861, 0.2642, 0.1742], ["H", "2i", 0.4238, 0.4819, 0.7809], ["H", "2i", 0.5237, 0.8089, 0.4088], ["O", "2i", 0.217, 0.8391, 0.0002], ["O", "2i", 0.4369, 0.1709, 0.9037]], "relaxed_in": "r²SCAN+rVV10", "starting_structure": "a measured one from the Crystallography Open Database"}, "values": {"band_gap_eV": 6.74, "gap_type": "indirect, but nearly direct", "valence_top_at": "Γ", "conduction_bottom_at": "zone-boundary point k = (0, 0.5, 0)", "least_direct_gap_eV": 6.77, "least_direct_gap_at": "zone-boundary point k = (0, 0.5, −0.5)", "band_gap_with_spin_orbit_eV": 6.74}, "ground_state": {"method": "r²SCAN+rVV10", "program": "dft", "energy_above_hull_meV_per_atom": 105, "band_gap_eV": 5.45, "magnetic_order": "none"}, "notes_on_the_results": {"notes": ["Spin–orbit coupling doesn't change the gap in r²SCAN on this structure, and so is taken not to change HSE06's.", "The remaining notes are on the crystal's structure and ground state.", "Its volume ends 7% smaller than in the measured structure from which it began. The calculation leaves out thermal and zero-point expansion."]}, "run_times": {"this_property": ["HSE06 single point with band energies (44 atoms, 18 k-points, bands at 8 k-points): 17 s on 16 vCPUs (AMD EPYC).", "r²SCAN single point, 2 runs (44 atoms): 6 s (32 k-points) and 12 s (126 k-points) on 16 vCPUs (AMD EPYC).", "r²SCAN single point with band energies, 3 runs (44 atoms, 32 k-points): from 5 s (bands at 15 k-points) to 10 s (bands at 76 k-points) on 16 vCPUs (AMD EPYC), summing to 25 s.", "r²SCAN+SOC single point with band energies (44 atoms, 32 k-points, with a search for the band edges over many further k-points): 14 s on 16 vCPUs (AMD EPYC).", "Together these used 20 vCPU-minutes.", "Of these, the runs added for a study of the band edges with spin–orbit coupling (methods run: r²SCAN, r²SCAN+SOC) used 15 vCPU-minutes.", "A calculation may also rest on runs that weren't added for it."]}}